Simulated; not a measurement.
{"formula": "BaCa2RhO5", "space_group": "Immm", "property": "band gap and magnetic moments under pressure", "method": {"name": "r²SCAN, from cells of slightly less and more volume with the shape and atoms relaxed, at 0 K", "program": "dft", "known_error": "In our tests of r²SCAN on nine mostly stiff crystals without moments, the gap's dE/d ln V was on average 1.0 eV from the measured one and its dE/dP 7 meV per GPa, though a soft crystal's error per GPa can be many times that, and those tests say nothing of a magnet's slopes."}, "notes": ["The remaining notes are on the crystal's structure and ground state.", "r²SCAN can choose the wrong magnetic order, or give one to a crystal that really has none."], "caution": "Some of these results are doubtful; see the notes after them.", "structure": {"cell": {"a": 3.774, "b": 5.823, "c": 11.277}, "sites": [["Ba", "2a", 0, 0, 0], ["Ca", "4j", 0.5, 0, 0.2862], ["Rh", "2c", 0.5, 0.5, 0], ["O", "2d", 0.5, 0, 0.5], ["O", "8l", 0, 0.2344, 0.3648]], "relaxed_in": "r²SCAN", "starting_structure": "a calculated one, made by putting other elements into a structure from the Materials Project or the Crystallography Open Database and relaxing it with the learned potential PET-OMat"}, "values": {"gap_slope_with_pressure_meV_per_GPa": -3.8, "gap_slope_with_log_volume_eV": 0.49, "least_direct_gap_slope_with_log_volume_eV": -0.15, "log_moment_slope_with_log_volume": 0.88, "hydrostatic_bulk_modulus_GPa": 130}, "ground_state": {"method": "r²SCAN", "program": "dft", "energy_above_hull_meV_per_atom": 17, "band_gap_eV": 0.24, "magnetic_order": "antiferromagnetic"}, "notes_on_the_results": {"notes": ["With 1% less and more volume (steps of 0.01 in ln V), and the shape and atoms relaxed, in the same magnetic order, the pressure changes by +1.34 and −1.27 GPa, which is a bulk modulus of 130 GPa. Each 1% of volume changes a by 0.27%, b by 0.39% and c by 0.34%.", "The r²SCAN gap changes by −5 meV when squeezed and by +5 meV when stretched, so dE/d ln V is 0.49 eV and dE/dP is −3.8 meV per GPa.", "The least direct gap changes by +1 meV when squeezed and by −2 meV when stretched, so its dE/d ln V is −0.15 eV and its dE/dP is 1.1 meV per GPa.", "The integral of the spin density's size, which is 0.09 μB per atom, changes by −0.89% when squeezed and by +0.88% when stretched, so d ln m/d ln V is 0.88.", "A slope of under 1 eV in the volume is within the method's error, so even its sign is unsure.", "The remaining notes are on the crystal's structure and ground state.", "In its magnetic order, a distortion shifts atoms by up to 0.02 Å, which is averaged out in the structure that is given.", "Without a U, the gap in r²SCAN of a compound with moments on an open d shell can be several times too narrow.", "The ground state leaves out spin–orbit coupling, which is strong on Rh, and can change or remove the moments, and with them the order and any gap."]}, "run_times": {"this_property": ["r²SCAN relaxation in a fixed cell, 7 runs (36 atoms, 100 k-points, spin-polarised): from 45 s (1 step) to 86 s (5 steps) on 16 vCPUs (AMD EPYC), summing to 8.3 min.", "r²SCAN single point with band energies, 3 runs (36 atoms, 100 k-points, bands at 99 k-points, spin-polarised): 88 to 97 s each on 16 vCPUs (AMD EPYC), summing to 4.5 min.", "Together these used 3.4 vCPU-hours."]}}